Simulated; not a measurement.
{"material": "amorphous SiO₂/largely crystalline HfO₂ with an oxide layer of W, at 3.6×10¹⁴ cations/cm²", "family": "thinner and thicker dipole layers between amorphous silica and largely crystalline hafnia", "design": {"dopant": "W", "codopant": null, "share": 50, "cations": 4}, "added_cations_1e14_per_cm2": {"W": 3.63}, "method": "Learned potentials made this structure. NEP89 quenched the two films, and PET-MAD relaxed them, and then, with every mass set to 25 u, melted the middle of the stack at 5000 K, held it at 3200 K for 4.5 ps, cooled it to 1400 K in 9 ps and then to 100 K, and relaxed it. r²SCAN at 500 eV (PAW, Γ point, dipole correction) then relaxed it for up to 12 steps, towards 0.12 eV/Å. Atoms tagged 0 stayed where the potentials put them, and those tagged 2 moved as one body. The undoped stacks' and crystalline oxides' values were calculated beforehand in the DFT code, with the same PAW files. A threshold shift is the vacuum step of a blank, which is the same stack with a layer of HfO₂, less this stack's. The blank's layer has as many cations as this one. What HSE06 adds to the blank is taken from a blank with eight. No cell was tested for whether bonds still join the silica to the hafnia.", "check_against_measurements": "At this dose the method failed its check. With La, Al and Y, mean shifts from the blank were 0.165 V off, where predicting no shift gives 0.166, though the three came out in the measured order. From the stack with no layer, which wasn't the check's zero, they were 0.05 V off. The measured values were interpolated or scaled from other doses, and the other elements and quantities are unchecked at this one. No measured shift was compared for W.", "limits": "There is no silicon channel, gate metal or fixed charge, and the layer was put at the interface by hand. The potentials have no explicit long-range electrostatics. PET-MAD's energies favour large dipoles more than r²SCAN's do, so it probably exaggerates differences between layers. The slab's free faces can set its gap. The melt's height is fixed by an assumed volume for each oxide, which the added thickness mostly repeats.", "note": "This is one small glass. Its step scatters from glass to glass by 0.6 to 1.2 V, depending on the layer, so only the mean of many is a prediction. A state's shares are as the DFT code divides it among the atoms, and another division would give other shares.", "zero_of_the_shifts": "The blank only adds HfO₂ to HfO₂, which should shift nothing, yet its vacuum step lies 0.21 ± 0.05 V from that of the stack with no layer, for an unknown cause. So the zero of these shifts is unsure by about that much, and those from the blank were mostly more negative than the measured ones. This layer's mean shift is negative from the blank and positive from the stack with no layer, so the calculation doesn't show which way it moves a threshold.", "threshold_shift_of_all_cells_V": {"mean": -0.189, "standard_error": 0.075, "cells": 126, "mean_from_the_stack_with_no_layer": 0.023}, "r2SCAN": {"vacuum_step_hafnia_less_silica_eV": -1.901, "slab_gap_eV": 2.939, "highest_filled_state_shares": {"O": 0.94, "Si": 0.0, "Hf": 0.06, "W": 0.0}, "lowest_empty_state_shares": {"O": 0.39, "Si": 0.01, "Hf": 0.02, "W": 0.57}, "threshold_shift_V": 0.064, "largest_force_left_eV_per_angstrom": 0.049, "dopants": {"W": {"effective_coordination_number": 4.29, "oxygen_bond_angstrom": 1.825, "share_of_its_oxygens_on_Si": 0.29, "share_of_its_oxygens_on_Hf": 0.35}}, "Si_O_Si_bridges": 44, "oxygens_on_one_Si": 8, "O_O_bonds": 0}, "structure_from_the_learned_potentials": {"cell_angstrom": [10.5, 10.5, 29.0], "elements": "O Si Si O O Si Si O O Si O O O O O O Si Si O O O O O Si O O O O O Si O O Si Si Si O O O O O Si O Si O O Si O Si O O O O O O Si Si Si O Si O Si O O O O O Si Si Si O O O O O O O Hf O O Hf Hf O Hf O Hf O O Hf O O O Hf O O Hf O Hf O O Hf O O O O Hf O O O Hf Hf O O O Hf O Hf O Hf O O O Hf O Hf O Hf O O O Hf O O Hf O O Hf O Hf O O O Hf O O W O O O O O W O O O O W W O O O", "tags": "0111011010010010000011001111000001011000110100110100011000110100110110001221211212112121121222211112112222122112222121112112211212111221221121221111111111111111", "positions_angstrom": [[3.617, 1.126, 7.478], [0.232, 0.909, 11.665], [7.915, 0.579, 11.886], [7.946, 0.773, 10.272], [2.63, 7.328, 5.651], [6.676, 4.555, 11.021], [3.019, 1.285, 11.566], [6.095, 4.151, 5.888], [7.449, 6.899, 12.85], [1.507, 3.139, 6.274], [9.418, 0.23, 6.105], [5.554, 8.108, 11.365], [2.141, 4.634, 6.035], [0.182, 6.115, 6.097], [6.281, 3.15, 10.249], [10.441, 2.784, 5.941], [6.279, 2.517, 6.078], [1.749, 6.162, 6.427], [7.219, 9.412, 6.956], [8.988, 1.961, 8.028], [1.062, 9.512, 16.245], [9.343, 1.125, 12.476], [2.459, 2.173, 5.377], [8.832, 9.543, 7.057], [6.225, 4.043, 12.501], [7.987, 7.62, 10.459], [2.019, 8.384, 10.043], [9.804, 7.204, 15.28], [9.32, 8.074, 6.661], [2.61, 7.685, 8.747], [4.846, 8.746, 6.418], [6.202, 2.205, 7.677], [6.778, 5.261, 6.878], [1.906, 9.017, 11.517], [9.443, 6.507, 7.033], [10.479, 1.312, 10.106], [6.712, 1.406, 12.47], [1.699, 2.822, 7.869], [9.465, 6.393, 8.664], [7.808, 2.2, 5.626], [3.307, 6.222, 14.985], [5.739, 5.783, 10.525], [3.26, 8.761, 6.194], [9.865, 5.624, 13.451], [5.09, 1.649, 5.362], [9.194, 1.832, 6.403], [2.974, 1.61, 9.975], [7.142, 8.107, 11.754], [9.324, 9.931, 8.556], [8.225, 5.016, 10.74], [3.969, 6.852, 9.06], [2.619, 8.9, 7.672], [6.53, 4.688, 8.378], [1.854, 7.723, 12.479], [5.667, 2.534, 12.905], [3.077, 2.262, 8.505], [6.088, 8.315, 7.324], [6.265, 6.781, 6.834], [9.014, 6.38, 10.223], [3.089, 10.142, 11.739], [3.602, 1.123, 5.847], [4.209, 2.108, 12.279], [8.343, 5.433, 6.534], [1.749, 6.509, 8.035], [0.509, 9.809, 11.718], [2.258, 5.732, 13.871], [5.746, 3.326, 8.755], [9.183, 0.897, 9.234], [5.295, 7.244, 9.969], [5.972, 8.356, 8.957], [3.092, 10.142, 5.344], [4.138, 3.494, 8.605], [8.96, 7.997, 17.923], [0.215, 7.917, 21.632], [0.263, 9.668, 23.587], [8.813, 9.703, 16.167], [1.629, 9.667, 22.112], [9.036, 4.21, 17.941], [4.336, 5.048, 15.342], [6.878, 2.66, 22.131], [10.187, 7.778, 19.67], [5.467, 0.915, 21.642], [7.935, 9.864, 18.186], [6.185, 8.528, 17.605], [9.47, 4.411, 23.223], [4.357, 7.484, 14.683], [8.322, 9.664, 23.652], [10.262, 4.445, 19.511], [1.225, 4.334, 17.984], [7.989, 4.41, 21.844], [9.285, 9.707, 19.719], [6.878, 6.161, 22.13], [3.065, 9.665, 23.647], [8.324, 6.164, 23.652], [1.629, 2.666, 22.11], [9.2, 1.011, 17.964], [5.292, 8.067, 19.457], [4.085, 9.988, 19.201], [3.507, 7.615, 18.748], [6.881, 9.662, 22.126], [1.352, 9.603, 19.925], [6.62, 9.646, 19.953], [5.508, 2.66, 23.603], [5.462, 4.41, 21.644], [1.628, 6.167, 22.112], [2.744, 7.917, 21.828], [7.701, 4.809, 14.951], [7.993, 7.912, 21.839], [9.468, 7.913, 23.222], [5.403, 4.321, 19.464], [6.071, 6.216, 19.795], [5.464, 7.906, 21.644], [8.323, 2.66, 23.656], [9.47, 0.913, 23.221], [5.509, 6.158, 23.603], [2.392, 9.486, 18.083], [0.213, 4.415, 21.631], [5.358, 0.94, 19.554], [3.771, 4.752, 18.391], [9.219, 6.121, 19.918], [0.265, 2.666, 23.588], [2.544, 2.802, 18.314], [6.682, 2.714, 20.012], [4.211, 4.414, 23.225], [5.508, 9.662, 23.593], [2.292, 6.093, 18.142], [1.297, 6.178, 19.957], [2.746, 0.914, 21.826], [9.333, 2.613, 19.925], [4.211, 7.913, 23.225], [0.893, 7.845, 17.977], [6.285, 3.768, 17.701], [0.081, 0.92, 19.538], [2.742, 4.419, 21.828], [0.264, 6.164, 23.589], [8.024, 2.643, 18.368], [0.217, 0.92, 21.63], [4.213, 0.913, 23.223], [4.14, 2.534, 19.557], [1.343, 2.651, 20.016], [7.995, 0.912, 21.836], [5.098, 3.453, 16.073], [3.066, 2.665, 23.639], [3.066, 6.167, 23.644], [8.218, 6.349, 14.447], [3.87, 9.337, 16.574], [1.437, 4.703, 11.59], [1.658, 0.924, 18.125], [10.31, 6.704, 11.121], [7.69, 9.514, 12.284], [10.095, 8.52, 16.474], [6.607, 0.952, 17.982], [2.416, 6.63, 16.251], [5.969, 9.873, 14.939], [1.551, 1.689, 12.19], [0.921, 6.016, 12.534], [5.337, 8.597, 15.841], [5.63, 2.492, 14.501], [7.059, 7.361, 15.394], [3.627, 2.406, 16.71]]}, "structure_after_r2SCAN": {"cell_angstrom": [10.5, 10.5, 29.0], "elements": "O Si Si O O Si Si O O Si O O O O O O Si Si O O O O O Si O O O O O Si O O Si Si Si O O O O O Si O Si O O Si O Si O O O O O O Si Si Si O Si O Si O O O O O Si Si Si O O O O O O O Hf O O Hf Hf O Hf O Hf O O Hf O O O Hf O O Hf O Hf O O Hf O O O O Hf O O O Hf Hf O O O Hf O Hf O Hf O O O Hf O Hf O Hf O O O Hf O O Hf O O Hf O Hf O O O Hf O O W O O O O O W O O O O W W O O O", "tags": "0111011010010010000011001111000001011000110100110100011000110100110110001221211212112121121222211112112222122112222121112112211212111221221121221111111111111111", "positions_angstrom": [[3.617, 1.126, 7.478], [0.225, 0.91, 11.659], [7.878, 0.669, 11.924], [7.915, 0.837, 10.3], [2.63, 7.328, 5.651], [6.661, 4.567, 11.038], [3.027, 1.302, 11.575], [6.095, 4.151, 5.888], [7.311, 7.088, 13.027], [1.507, 3.139, 6.274], [9.418, 0.23, 6.105], [5.532, 8.131, 11.349], [2.141, 4.634, 6.035], [0.182, 6.115, 6.097], [6.271, 3.167, 10.258], [10.441, 2.784, 5.941], [6.279, 2.517, 6.078], [1.749, 6.162, 6.427], [7.219, 9.412, 6.956], [8.988, 1.961, 8.028], [0.873, 9.726, 16.65], [9.345, 1.126, 12.485], [2.459, 2.173, 5.377], [8.832, 9.543, 7.057], [6.187, 4.096, 12.526], [8.04, 7.622, 10.579], [2.03, 8.394, 10.039], [9.599, 7.459, 15.632], [9.32, 8.074, 6.661], [2.61, 7.685, 8.747], [4.846, 8.746, 6.418], [6.202, 2.205, 7.677], [6.778, 5.261, 6.878], [1.927, 9.041, 11.504], [9.443, 6.507, 7.033], [10.458, 1.31, 10.106], [6.747, 1.526, 12.639], [1.699, 2.822, 7.869], [9.465, 6.393, 8.664], [7.808, 2.2, 5.626], [3.158, 6.482, 15.354], [5.743, 5.803, 10.532], [3.26, 8.761, 6.194], [9.721, 6.035, 13.674], [5.09, 1.649, 5.362], [9.194, 1.832, 6.403], [2.988, 1.625, 9.983], [7.105, 8.168, 11.789], [9.324, 9.931, 8.556], [8.214, 5.028, 10.771], [3.969, 6.852, 9.06], [2.619, 8.9, 7.672], [6.53, 4.688, 8.378], [1.896, 7.752, 12.468], [5.62, 2.617, 13.012], [3.077, 2.262, 8.505], [6.088, 8.315, 7.324], [6.265, 6.781, 6.834], [9.045, 6.37, 10.252], [3.106, 10.159, 11.738], [3.602, 1.123, 5.847], [4.215, 2.11, 12.316], [8.343, 5.433, 6.534], [1.749, 6.509, 8.035], [0.516, 9.81, 11.701], [2.014, 6.118, 14.29], [5.746, 3.326, 8.755], [9.155, 0.898, 9.243], [5.288, 7.253, 9.968], [5.972, 8.356, 8.957], [3.092, 10.142, 5.344], [4.138, 3.494, 8.605], [8.78, 8.229, 18.326], [-0.014, 8.161, 22.041], [0.035, 9.912, 23.996], [8.625, 9.934, 16.586], [1.401, 9.911, 22.521], [8.813, 4.45, 18.351], [4.181, 5.26, 15.611], [6.65, 2.904, 22.539], [9.991, 8.005, 20.074], [5.239, 1.159, 22.051], [7.76, 10.093, 18.594], [6.008, 8.727, 17.98], [9.242, 4.655, 23.631], [4.193, 7.751, 15.046], [8.094, 9.908, 24.061], [10.059, 4.675, 19.91], [1.017, 4.591, 18.381], [7.761, 4.654, 22.253], [9.089, 9.948, 20.134], [6.65, 6.405, 22.539], [2.837, 9.909, 24.055], [8.096, 6.408, 24.061], [1.401, 2.91, 22.518], [9.026, 1.244, 18.375], [5.1, 8.296, 19.848], [3.904, 10.236, 19.576], [3.29, 7.867, 19.212], [6.653, 9.906, 22.535], [1.156, 9.851, 20.324], [6.419, 9.874, 20.36], [5.28, 2.904, 24.012], [5.234, 4.654, 22.053], [1.4, 6.411, 22.521], [2.516, 8.161, 22.237], [7.537, 5.107, 15.153], [7.764, 8.156, 22.248], [9.24, 8.157, 23.631], [5.216, 4.547, 19.807], [5.854, 6.445, 20.189], [5.236, 8.15, 22.052], [8.094, 2.904, 24.064], [9.242, 1.158, 23.63], [5.281, 6.402, 24.012], [2.216, 9.72, 18.48], [-0.016, 4.659, 22.04], [5.169, 1.173, 19.962], [3.538, 5.014, 18.876], [9.012, 6.358, 20.325], [0.037, 2.91, 23.997], [2.361, 3.062, 18.663], [6.479, 2.956, 20.401], [3.983, 4.658, 23.633], [5.279, 9.906, 24.002], [2.088, 6.346, 18.565], [1.075, 6.431, 20.374], [2.518, 1.158, 22.235], [9.121, 2.847, 20.327], [3.983, 8.157, 23.633], [0.697, 8.059, 18.365], [6.043, 3.956, 18.01], [-0.097, 1.165, 19.935], [2.514, 4.663, 22.237], [0.036, 6.408, 23.998], [7.828, 2.866, 18.759], [-0.011, 1.164, 22.039], [3.984, 1.157, 23.632], [3.948, 2.752, 19.898], [1.146, 2.911, 20.401], [7.767, 1.157, 22.244], [4.961, 3.638, 16.263], [2.838, 2.909, 24.048], [2.837, 6.411, 24.052], [8.05, 6.653, 14.665], [3.7, 9.547, 16.982], [1.347, 4.67, 12.194], [1.499, 1.172, 18.528], [10.368, 6.591, 11.153], [7.594, 9.607, 12.291], [9.903, 8.738, 16.868], [6.423, 1.166, 18.391], [2.376, 6.859, 16.699], [5.762, 10.188, 15.364], [1.548, 1.685, 12.178], [0.83, 6.174, 12.775], [5.174, 8.853, 16.211], [5.44, 2.712, 14.612], [6.89, 7.672, 15.614], [3.45, 2.749, 17.025]]}, "run_times": ["melt and quench of 2 cells with the learned potential PET-MAD, 64 runs (160 atoms): 2,167 to 4,503 s each on 4 vCPUs (AMD EPYC, Intel Xeon).", "r²SCAN relaxation, 128 runs (160 atoms): 120 to 863 s each on 16 vCPUs (AMD EPYC, Intel Xeon).", "HSE06 single point, 4 runs (160 atoms): 440 to 1,287 s each on 16 vCPUs (AMD EPYC, Intel Xeon)."]}